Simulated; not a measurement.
{"formula": "C12H12CuN2O6S", "space_group": "C2/c", "property": "orbital make-up of the electronic states", "method": {"name": "r²SCAN+rVV10, with Löwdin's projections of the states", "program": "our DFT code", "known_error": "In our tests on 61 crystals, our DFT code and VASP agreed within 0.05 eV on a centre and 1 point on a share nine times in ten, but another choice of orbitals often changes a share by 10 to 60% of itself, and typically moves a centre by 0.1 eV, or by 0.3 for an early metal's d and 0.7 for a metal's p."}, "notes": ["Our DFT code projects the states on free atoms' orbitals, made orthogonal by Löwdin's method, and our own script averages over energy, so counts and shares are approximate.", "A shell's centre is the mean energy of the middle 80% of its filled states, over all its element's atoms, and its marks are the means around their 10% and 90% points. Its count includes its share of the bonds, so a formally empty shell has one too.", "Energies are from the valence-band top, and states are counted down to −12 eV. A shell may have gaps between its marks, so its centre is a mean and needn't be a level. Weight in a distant band can pull a mark far out, and the centre too.", "The shares of the highest filled and the lowest empty state are means over any states that are degenerate with them. Those within 0.3 eV can differ, since a flatter band nearby can outweigh that state.", "The rest of the states lies in shells that aren't named, such as most elements' outer s, or in no orbital, as between the atoms. Most metals' empty p shells aren't projected on, so their neighbours' counts and shares take in part of that weight.", "The remaining notes are on the crystal's structure and ground state.", "r²SCAN binds monovalent Cu in oxides too weakly against divalent Cu and the metal, by about 0.1 eV for each Cu atom in our test against measurement. So it makes Cu₂O unstable against CuO and Cu, though the real one is stable.", "Without a U, the gap in r²SCAN+rVV10 of a compound with moments on an open d shell can be several times too narrow.", "r²SCAN+rVV10 can choose the wrong magnetic order, or give one to a crystal that really has none."], "caution": "Some of these results are doubtful; see the notes after them.", "values": {"filled_shells": {"N 2p": {"electrons_per_atom": 3.6, "centre_eV": -5.22, "lower_mark_eV": -10.2, "upper_mark_eV": -1.7}, "H 1s": {"electrons_per_atom": 0.6, "centre_eV": -6.44, "lower_mark_eV": -10.0, "upper_mark_eV": -3.5}, "Cu 3d": {"electrons_per_atom": 9.2, "centre_eV": -1.87, "lower_mark_eV": -4.5, "upper_mark_eV": -0.4}, "C 2p": {"electrons_per_atom": 2.7, "centre_eV": -5.25, "lower_mark_eV": -10.0, "upper_mark_eV": -1.5}, "O 2p": {"electrons_per_atom": 5.0, "centre_eV": -3.62, "lower_mark_eV": -7.6, "upper_mark_eV": -0.8}, "S 3p": {"electrons_per_atom": 1.2, "centre_eV": -6.23, "lower_mark_eV": -7.5, "upper_mark_eV": -4.0}}, "shares_within_0.3_eV_of_the_valence_band_top_percent": {"Cu 3d": 45, "O 2p": 32, "N 2p": 12, "C 2p": 3, "H 1s": 1, "the rest": 6}, "shares_within_0.3_eV_of_the_conduction_band_bottom_percent": {"Cu 3d": 62, "O 2p": 13, "N 2p": 13, "C 2p": 2, "H 1s": 1, "the rest": 8}, "shares_of_the_highest_filled_state_percent": {"Cu 3d": 56, "O 2p": 36, "N 2p": 2, "C 2p": 1, "the rest": 4}, "shares_of_the_lowest_empty_state_percent": {"Cu 3d": 62, "O 2p": 13, "N 2p": 13, "C 2p": 2, "H 1s": 1, "the rest": 8}, "other_spins_edge_below_the_valence_band_top_eV": 0.08, "other_spins_edge_above_the_conduction_band_bottom_eV": 0.42, "top_and_bottom_have_opposite_spins": false}, "structure": {"cell": {"a": 14.703, "b": 13.683, "c": 7.009, "beta": 112.01}, "sites": [["N", "8f", 0.0917, 0.1865, 0.2632], ["H", "8f", 0.0832, 0.1492, 0.7544], ["H", "8f", 0.093, 0.4085, 0.1238], ["H", "8f", 0.0908, 0.4578, 0.325], ["H", "8f", 0.1882, 0.3866, 0.7194], ["H", "8f", 0.2139, 0.2624, 0.2758], ["H", "8f", 0.2362, 0.051, 0.7727], ["Cu", "4e", 0, 0.2956, 0.25], ["C", "8f", 0.047, 0.08, 0.7538], ["C", "8f", 0.0494, 0.0982, 0.2562], ["C", "8f", 0.0981, 0.0093, 0.2597], ["C", "8f", 0.183, 0.1901, 0.2706], ["C", "8f", 0.1952, 0.0153, 0.2692], ["C", "8f", 0.2374, 0.1056, 0.2737], ["O", "8f", 0.0408, 0.3044, 0.6269], ["O", "8f", 0.0788, 0.4289, 0.8926], ["O", "8f", 0.1007, 0.3937, 0.2693], ["S", "4e", 0, 0.6361, 0.25]], "relaxed_in": "r²SCAN+rVV10", "starting_structure": "a measured one from the Crystallography Open Database"}, "ground_state": {"method": "r²SCAN+rVV10", "program": "our DFT code", "energy_above_hull_meV_per_atom": 188, "magnetic_order": "ferromagnetic", "kind_of_order_is_decided_in_this_method": false}, "notes_on_the_results": {"notes": ["What a shell has below the lowest energy that is counted, as in the 2s bands of N, O and F, is left out, so its count can be short. That limit may run through a band here, so the marks and centres of N 2p may depend on it.", "The remaining notes are on the crystal's structure and ground state.", "The magnetic order is undecided, since the lowest states are too close to rank with confidence."]}, "run_times": {"this_property": ["Our DFT code, r²SCAN+rVV10 single point with density of states (68 atoms, 36 k-points, 324-point k-mesh for the density of states, spin-polarised): 4.2 min on 16 vCPUs (AMD EPYC)."]}}